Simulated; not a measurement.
{"formula": "HfO2", "space_group": "C2/m", "property": "Bader charges", "method": {"name": "r²SCAN, with Bader's analysis of the density", "program": "our DFT code", "known_error": "In our tests on over 100 crystals, our DFT code's and VASP's mean charges of an element differed by 0.01 e in the median, and by about 0.3 e at most, in perchlorates, where our DFT code's match a calculation with all the electrons."}, "notes": ["Sites are numbered by element in the order of the structure's list, and are given only where an element's atoms differ by 0.05 e or more.", "A Bader charge is not an oxidation state: in a salt it's usually smaller, and in an alloy it also counts how the atoms share the space.", "Our own script averages the atoms' charges, and gives any maximum of the density on a bond between two like atoms of a non-metal or metalloid to those atoms.", "The values leave out spin–orbit coupling.", "The remaining notes are on the crystal's structure and ground state.", "The gap in r²SCAN is typically 20 to 30% too narrow, by our tests."], "structure": {"cell": {"a": 13.132, "b": 3.963, "c": 6.994, "beta": 107.14}, "sites": [["Hf", "4i", 0.101, 0, 0.211], ["Hf", "4i", 0.1932, 0, 0.7876], ["O", "4i", 0.0591, 0, 0.8775], ["O", "4i", 0.1302, 0, 0.5037], ["O", "4i", 0.261, 0, 0.1468], ["O", "4i", 0.3567, 0, 0.7926]], "relaxed_in": "r²SCAN", "starting_structure": "a calculated one from the Alexandria database"}, "values": {"mean_charges_e": {"Hf": 2.71, "O": -1.36}, "charges_of_unlike_sites_e": {"O1": -1.37, "O2": -1.29, "O3": -1.4, "O4": -1.36}, "mean_basin_volumes_Å3": {"Hf": 10.5, "O": 16.1}}, "ground_state": {"method": "r²SCAN", "program": "our DFT code", "energy_above_hull_meV_per_atom": 82, "magnetic_order": "none"}, "notes_on_the_results": {"notes": ["The remaining notes are on the crystal's structure and ground state.", "The crystal lies 82 meV per atom above another structure of this formula, a measured one (COD 1528988) in space group P2_1/c."]}, "run_times": {"this_property": ["Our DFT code, r²SCAN single point with Bader charges (12 atoms, 240 k-points): 34 s on 4 vCPUs (Intel Xeon)."]}}